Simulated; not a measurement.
{"formula": "NiFe2O4", "space_group": "Imma", "property": "the optical frequencies, with the atoms that move in each", "method": {"name": "lattice dynamics at Γ, starting from the crystal as relaxed in B3LYP", "program": "our DFT code", "run_in": "B3LYP", "as_run": ["Our DFT code calculated the vibrations at Γ by perturbation theory in B3LYP, for the relaxed crystal, in its magnetic order. The force constants come from a coarser k-mesh than usual, on which soft polar vibrations come out too soft."], "in_general": "The harmonic frequencies at the zone centre of the primitive cell are calculated in the ground state's own method and magnetic order, for a metal or an insulator. They leave out the longitudinal shift, anharmonicity and the rest of the zone, so they can't show that a crystal is stable. Against 15 or more crystals' measurements, r²SCAN's and HSE06's highest frequency was typically 2 or 3% off, more if soft. Our DFT code gives the force constants, or VASP the forces on displaced atoms, from which our own scripts take them. The scripts impose the crystal's symmetry and the acoustic sum rule, and find the modes.", "caveats": ["The real crystal is a cubic inverse spinel, with Ni and Fe mixed on the octahedral sites. This is an ordered model of it, in Imma, whose a and b axes lie at 45° to the cube's."]}, "notes": ["Our DFT code calculated the vibrations at Γ by perturbation theory in B3LYP, for the relaxed crystal, in its magnetic order. The force constants come from a coarser k-mesh than usual, on which soft polar vibrations come out too soft."], "values": {"lowest_optical_vibration_at_Γ_in_cm⁻¹": 135, "highest_vibration_at_Γ_without_the_longitudinal_shift_in_cm⁻¹": 687}, "structure": {"cell": {"a": 5.956, "b": 5.944, "c": 8.373}, "sites": [["Ni", "4a", 0, 0, 0], ["Fe", "4c", 0.25, 0.25, 0.25], ["Fe", "4e", 0, 0.25, 0.621], ["O", "8h", 0, 0.0142, 0.2489], ["O", "8i", 0.2422, 0.25, 0.0097]], "relaxed_in": "B3LYP", "starting_structure": "a calculated one from the Materials Project"}, "notes_on_the_results": {"notes": ["Optical vibrations at Γ in cm⁻¹, each with the element that has the largest share of its kinetic energy: 135 (83% Fe), 139 (70% Fe), 157 (70% Ni), 161 (94% Fe), 188 (55% Ni), 202 (51% Fe), 205 (78% Ni), 208 (76% Fe), 213 (77% Fe), 214 (56% Ni), 218 (77% Fe), 304 (99% O), 304 (69% O), 312 (100% O), 317 (99% O), 321 (100% O), 328 (98% O), 334 (46% Fe), 339 (71% Fe), 340 (51% Ni), 347 (72% O), 349 (73% O), 363 (91% O), 366 (87% Fe), 380 (86% O), 384 (78% O), 456 (85% O), 464 (100% O), 468 (85% O), 469 (99% O), 474 (82% O), 504 (86% O), 521 (87% O), 536 (86% O), 542 (94% O), 559 (94% O), 585 (94% O), 664 (98% O), 687 (100% O). In a polar crystal these are the transverse frequencies.", "Each element's frequency in cm⁻¹, if one of its atoms moved in every primitive cell, all in step, with the other atoms held, as a root mean square over sites and directions: Ni 239, Fe 270 and O 441. The root mean square of all the frequencies at Γ, with the three acoustic ones as zero, is 374 cm⁻¹."]}, "run_times": {"this_calculation": ["Our DFT code, B3LYP DFPT Γ-point phonons with their ground state (14 atoms, 3×3×3 k-mesh, spin-polarised): 13 min on 16 vCPUs (AMD EPYC)."]}}